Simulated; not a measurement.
{"property": "hyperfine couplings of a paramagnetic defect, as ESR and ENDOR would see them", "host": "monoclinic HfO₂", "formula": "HfO2", "defect": "Si on a site of Hf next to a vacancy of O", "symbol": "Si_Hf–v_O", "charge": -1, "spin_S": "1/2", "lies_on": "site 2 of O's 2 kinds (3 Hf at a mean 2.08 Å in the crystal)", "method": "Every coupling is calculated by DFT, and not measured, in the plane-wave PAW program VASP 6.6.1 (a patched build), with the tensors as in Szász, Hornos, Marsman and Gali (Phys. Rev. B 88, 075202). Each is under its method's name: the screened hybrid HSE06; DD-PBE0, an unscreened hybrid with a share of 1/ε∞ = 0.22 of exact exchange (with ε∞ from r²SCAN in our DFT code); the meta-GGA r²SCAN; or the GGA PBEsol. With less exact exchange a trapped carrier tends to spread further. The cell has 144 sites, on r²SCAN's lattice from our DFT code, with the Γ point alone, a cutoff of 400 eV and the PAW files Hf_sv, O and Si_GW. The starting structure and the spin came from an earlier search over sites, shapes and spins, in r²SCAN and HSE06 in our DFT code. HSE06 relaxed it at that spin, aiming at forces under 0.05 eV/Å. Each method was then made self-consistent at that one structure and spin, from HSE06's orbitals. The contact term includes VASP's perturbative term for the core's polarisation at O, which VASP finds with a GGA's potential in every method. It leaves out the frozen core's polarisation at Hf and Si. No quadrupole coupling is given for Hf, as the field gradient there depends too much on the PAW file or on spin–orbit coupling. The calculation is scalar-relativistic, with no spin–orbit coupling, and so has no g shift and no orbital term. It has no vibrations either. Nuclear spins, moments and abundances are from EasySpin's table, after Stone (IAEA INDC(NDS)-0658 and 0650).", "lab_check": "For nuclei other than transition-metal guests' own, the method passed its check against 73 measured couplings of 45 centres: HSE06's median error in a coupling's size was 7%, with 65 within 30%. DD-PBE0's was 7%, r²SCAN's 10% and PBEsol's 19%. HSE06's median error in 16 measured quadrupole couplings' sizes was 8%, and 58 of 71 centres had the point group of their source's model. Signs weren't checked, and many of the measured values were read from abstracts or from others' tables. Another 8 measured centres have no finished calculation.", "known_error": "In tests in HSE06 on a few centres, the largest coupling of the atom with the most spin changed by up to 7% in a cell twice as large (5 centres, in SiC, AlN, Si₃N₄ and HfO₂), by up to 3% with a higher cutoff and finer grids (9 centres), and by under 1% when relaxed further (10). In the first two of those tests, weaker couplings changed by up to 11% and 6%. All of those were at the Γ point. For five more centres in smaller cells of InGaZnO₄, In₂O₃ and ZnO, three of them at a mean-value point, the higher cutoff and finer grids changed none by over 4%. In narrower gaps the spin reaches further, and the errors are larger: for Se⁺ in Si, in PBEsol, 512 sites on a mesh changed the nearest Si's coupling by about 20%, and a weaker one by over a factor of two. Each PAW file was tested on a few small radicals or free ions, against all-electron X2C in PySCF in the same functional, with the coupling's operator by our own code. Each isotope below has VASP's error in a for the worst test with s-like spin, and for the worst with pure p or d spin, whose a comes from polarisation alone, where there was such a test. Those errors are percentages of the all-electron HSE06 value, and a positive one lies on the side away from zero. With p or d spin, much of r²SCAN's and PBEsol's difference from HSE06 in a is this error in the core's treatment, so b and the atoms' spins compare the functionals more fairly. The field gradients weren't tested in that way. Quadrupole couplings of B, Zn, Ga, Ge and In may be somewhat off. Searching 61 defects again, with three times the random moves, found a lower state at 7 of their 183 stable charges (4%).", "definitions": "Couplings are for H = S·A·I, with the state's whole spin S, and include the sign of the isotope's magnetic moment. The isotropic part a is the contact term. The axial part b is half of the dipolar principal value of largest size, so an axial tensor has a + 2b along its axis and a − b across it. At g = 2, 28.0 MHz splits a line by 1 mT. Vzz is the electric field gradient's principal value of largest size, and η is |Vxx − Vyy|/|Vzz|. In the methods other than HSE06, b and Vzz are from the principal values whose axes lie nearest to HSE06's. An atom's spin is the net spin, in electrons, of all the space that is nearer to it than to any other atom, so a vacancy's is shared among its neighbours. The parts by angular momentum are those within its PAW sphere, which misses much of a diffuse orbital and can take in some of a neighbour's. Places are in Å from the defect's middle. They and the axes are in the Cartesian frame of the primitive cell below. A small v is a vacancy.", "structure_in_HSE06": {"in_words": "One Si lies 0.84 Å from a 7-fold site of Hf, with 2 O at 1.70 to 1.74 Å and 1 Hf at 2.75 Å. A 3-fold site of O is empty, 1.42 Å from the Si.", "atoms_as_element_x_y_z_spin": ["Si -0.45 0.54 -0.06 0.51", "O -0.02 1.95 -0.92 0.04", "O -0.46 1.20 1.54 0.03", "Hf 1.64 -2.09 -0.67 0.04", "Hf 1.25 0.12 2.05 0.14", "O 2.64 -1.03 0.97 0.04", "O 0.86 -1.35 -2.48 0.00", "O -0.13 -3.05 -0.86 0.00", "O 0.02 -1.38 2.64 0.00", "O -2.04 -1.06 -1.77 0.04", "O -2.50 -1.14 1.06 0.02", "O 2.29 1.67 0.78 0.02", "O -2.99 1.76 0.92 0.02"]}, "spin_on_all_atoms_by_element": {"HSE06": {"Hf": 0.22, "O": 0.27, "Si": 0.51}, "DD-PBE0": {"Hf": 0.22, "O": 0.27, "Si": 0.51}, "r²SCAN": {"Hf": 0.22, "O": 0.27, "Si": 0.51}, "PBEsol": {"Hf": 0.24, "O": 0.28, "Si": 0.48}}, "isotopes": {"²⁹Si": {"I": "1/2", "γ/2π_MHz/T": -8.465, "natural_abundance_percent": 4.6832, "tests_on_radicals": {"with s-like spin": {"all_electron_a_in_HSE06_MHz": -416, "VASP's_error_percent": {"HSE06": 1, "r²SCAN": -5, "PBEsol": 2}}, "with pure p spin": {"all_electron_a_in_HSE06_MHz": -145, "VASP's_error_percent": {"HSE06": 3, "r²SCAN": -15, "PBEsol": 8}}, "VASP's_error_in_b_in_HSE06_percent": -1}}, "¹⁷⁷Hf": {"I": "7/2", "γ/2π_MHz/T": 1.728, "Q_barn": 3.37, "natural_abundance_percent": 18.6, "tests_on_radicals": {"with pure d spin": "none", "with s-like spin": {"all_electron_a_in_HSE06_MHz": 511, "VASP's_error_percent": {"HSE06": 10, "r²SCAN": 10, "PBEsol": 12}}, "VASP's_error_in_b_in_HSE06_percent": -7}}, "¹⁷O": {"I": "5/2", "γ/2π_MHz/T": -5.774, "Q_barn": -0.0256, "natural_abundance_percent": 0.038, "tests_on_radicals": {"with s-like spin": {"all_electron_a_in_HSE06_MHz": -275, "VASP's_error_percent": {"HSE06": 3, "r²SCAN": 15, "PBEsol": 6}}, "with pure p spin": {"all_electron_a_in_HSE06_MHz": -58.8, "VASP's_error_percent": {"HSE06": 5, "r²SCAN": 69, "PBEsol": 19}}, "VASP's_error_in_b_in_HSE06_percent": 2}}}, "about_the_shells": "No symmetry was imposed on the runs. The approximate point group has those of the crystal's operations that keep the nearby atoms within 0.07 Å (0.2 Å in a flexible network, if its bonds match), and the main spins and their couplings within 15%, in HSE06 or on a mesh if one was run. Spins and tensors are averaged over it, since the supercell and its k-point often have less symmetry than the defect. Where they split like nuclei by more than that, the group found is too low. A shell is the nuclei of one element that lie about as far from the defect's middle and whose principal values match within about 5% of the largest, by symmetry or by chance. Its values are their mean, and its place, neighbours and axis are those of one of them. Only the defect's own atoms, those with the most spin and the most strongly coupled are given, and none that lies nearly as close to the defect's image in the next cell. The values are for one frozen structure, whose spin can be gathered on fewer atoms than ESR finds. A real centre that hops or tunnels between like distortions shows their average, and one on another of the host's sites may differ.", "approximate_point_group": "C1", "shells": [{"nucleus": "²⁹Si", "count": 1, "role": "the defect's own and the one with the most spin in HSE06", "place_Å": "-0.45 0.54 -0.06", "neighbours": "2 O at 1.70 to 1.74 Å and 1 Hf at 2.75 Å", "spin_on_each_atom": {"HSE06": 0.514, "DD-PBE0": 0.512, "r²SCAN": 0.511, "PBEsol": 0.479}, "spin_in_its_sphere_in_HSE06": {"s": 0.087, "p": 0.172, "d": 0.004}, "isotropic_a_MHz": {"HSE06": -792, "DD-PBE0": -787, "r²SCAN": -828, "PBEsol": -719}, "axial_b_MHz": {"HSE06": -63.6, "DD-PBE0": -63.2, "r²SCAN": -63.6, "PBEsol": -57.4}, "principal_values_in_HSE06_MHz": [-919, -733, -723], "axis_of_b_in_HSE06": "0.93 0.20 0.30"}, {"nucleus": "¹⁷⁷Hf", "count": 1, "place_Å": "1.25 0.12 2.05", "from_the_nearest_atom_with_the_most_spin_Å": 2.75, "neighbours": "6 O at 2.02 to 2.27 Å and 1 Si at 2.75 Å", "spin_on_each_atom": {"HSE06": 0.144, "DD-PBE0": 0.142, "r²SCAN": 0.143, "PBEsol": 0.136}, "spin_in_its_sphere_in_HSE06": {"s": 0.002, "p": 0.005, "d": 0.104}, "isotropic_a_MHz": {"HSE06": 43.2, "DD-PBE0": 42.8, "r²SCAN": 43.8, "PBEsol": 36.8}, "axial_b_MHz": {"HSE06": 8.19, "DD-PBE0": 8.27, "r²SCAN": 7.56, "PBEsol": 7.96}, "principal_values_in_HSE06_MHz": [59.5, 37.9, 32.0], "axis_of_b_in_HSE06": "0.26 0.32 0.91"}, {"nucleus": "¹⁷O", "count": 1, "place_Å": "-2.04 -1.06 -1.77", "from_the_nearest_atom_with_the_most_spin_Å": 2.83, "neighbours": "3 Hf at 2.06 to 2.11 Å", "spin_on_each_atom": {"HSE06": 0.044, "DD-PBE0": 0.044, "r²SCAN": 0.044, "PBEsol": 0.043}, "spin_in_its_sphere_in_HSE06": {"s": 0.004, "p": 0.018}, "isotropic_a_MHz": {"HSE06": -37.0, "DD-PBE0": -36.8, "r²SCAN": -39.7, "PBEsol": -33.5}, "core's_part_of_a_in_HSE06_MHz": 2.52, "axial_b_MHz": {"HSE06": -3.94, "DD-PBE0": -3.96, "r²SCAN": -4.16, "PBEsol": -3.79}, "principal_values_in_HSE06_MHz": [-44.9, -33.1, -33.0], "axis_of_b_in_HSE06": "0.50 0.60 0.62", "quadrupole_coupling_eQVzz/h_MHz": {"HSE06": 1.15, "DD-PBE0": 1.12, "r²SCAN": 1.07, "PBEsol": 0.89}, "η_in_HSE06": 0.36}, {"nucleus": "¹⁷O", "count": 1, "place_Å": "-0.02 1.95 -0.92", "from_the_nearest_atom_with_the_most_spin_Å": 1.7, "neighbours": "1 Si at 1.70 Å and 2 Hf at 2.08 to 2.19 Å", "spin_on_each_atom": {"HSE06": 0.041, "DD-PBE0": 0.041, "r²SCAN": 0.041, "PBEsol": 0.041}, "spin_in_its_sphere_in_HSE06": {"s": 0.003, "p": 0.025}, "isotropic_a_MHz": {"HSE06": -29.2, "DD-PBE0": -29.0, "r²SCAN": -32.9, "PBEsol": -25.8}, "core's_part_of_a_in_HSE06_MHz": 4.03, "axial_b_MHz": {"HSE06": -6.39, "DD-PBE0": -6.39, "r²SCAN": -6.35, "PBEsol": -5.83}, "principal_values_in_HSE06_MHz": [-42.0, -23.6, -22.1], "axis_of_b_in_HSE06": "0.84 0.54 -0.07", "quadrupole_coupling_eQVzz/h_MHz": {"HSE06": -3.04, "DD-PBE0": -3.02, "r²SCAN": -2.94, "PBEsol": -2.83}, "η_in_HSE06": 0.71}, {"nucleus": "¹⁷⁷Hf", "count": 1, "place_Å": "1.64 -2.09 -0.67", "from_the_nearest_atom_with_the_most_spin_Å": 3.42, "neighbours": "6 O at 2.02 to 2.20 Å", "spin_on_each_atom": {"HSE06": 0.04, "DD-PBE0": 0.04, "r²SCAN": 0.036, "PBEsol": 0.043}, "spin_in_its_sphere_in_HSE06": {"s": 0.001, "p": 0.001, "d": 0.018}, "isotropic_a_MHz": {"HSE06": 29.5, "DD-PBE0": 30.1, "r²SCAN": 26.1, "PBEsol": 32.7}, "axial_b_MHz": {"HSE06": 2.31, "DD-PBE0": 2.37, "r²SCAN": 1.97, "PBEsol": 2.47}, "principal_values_in_HSE06_MHz": [34.1, 28.1, 26.3], "axis_of_b_in_HSE06": "0.71 -0.65 -0.25"}, {"nucleus": "¹⁷⁷Hf", "count": 1, "place_Å": "1.66 3.16 -0.64", "from_the_nearest_atom_with_the_most_spin_Å": 3.41, "neighbours": "7 O at 2.03 to 2.25 Å", "spin_on_each_atom": {"HSE06": 0.009, "DD-PBE0": 0.009, "r²SCAN": 0.01, "PBEsol": 0.011}, "spin_in_its_sphere_in_HSE06": {"s": 0.001, "d": 0.009}, "isotropic_a_MHz": {"HSE06": 17.4, "DD-PBE0": 17.7, "r²SCAN": 17.1, "PBEsol": 18.5}, "axial_b_MHz": {"HSE06": 0.85, "DD-PBE0": 0.86, "r²SCAN": 0.76, "PBEsol": 0.9}, "principal_values_in_HSE06_MHz": [19.1, 16.9, 16.3], "axis_of_b_in_HSE06": "0.74 0.63 0.21"}, {"nucleus": "¹⁷O", "count": 1, "place_Å": "-2.50 -1.14 1.06", "from_the_nearest_atom_with_the_most_spin_Å": 2.88, "neighbours": "3 Hf at 2.04 to 2.14 Å", "spin_on_each_atom": {"HSE06": 0.023, "DD-PBE0": 0.023, "r²SCAN": 0.023, "PBEsol": 0.022}, "spin_in_its_sphere_in_HSE06": {"s": 0.002, "p": 0.006}, "isotropic_a_MHz": {"HSE06": -15.8, "DD-PBE0": -15.7, "r²SCAN": -17.3, "PBEsol": -14.0}, "core's_part_of_a_in_HSE06_MHz": 0.73, "axial_b_MHz": {"HSE06": -1.53, "DD-PBE0": -1.53, "r²SCAN": -1.64, "PBEsol": -1.3}, "principal_values_in_HSE06_MHz": [-18.9, -14.3, -14.2], "axis_of_b_in_HSE06": "0.48 0.70 -0.53", "quadrupole_coupling_eQVzz/h_MHz": {"HSE06": -0.85, "DD-PBE0": -0.86, "r²SCAN": -0.93, "PBEsol": -0.93}, "η_in_HSE06": 0.76}, {"nucleus": "¹⁷O", "count": 1, "place_Å": "-0.46 1.20 1.54", "from_the_nearest_atom_with_the_most_spin_Å": 1.74, "neighbours": "1 Si at 1.74 Å and 2 Hf at 2.09 to 2.13 Å", "spin_on_each_atom": {"HSE06": 0.03, "DD-PBE0": 0.03, "r²SCAN": 0.03, "PBEsol": 0.03}, "spin_in_its_sphere_in_HSE06": {"s": 0.001, "p": 0.006}, "isotropic_a_MHz": {"HSE06": -7.04, "DD-PBE0": -7.13, "r²SCAN": -11.8, "PBEsol": -6.64}, "core's_part_of_a_in_HSE06_MHz": 1.15, "axial_b_MHz": {"HSE06": -2.66, "DD-PBE0": -2.68, "r²SCAN": -2.52, "PBEsol": -2.47}, "principal_values_in_HSE06_MHz": [-12.4, -4.98, -3.77], "axis_of_b_in_HSE06": "0.88 0.24 0.40", "quadrupole_coupling_eQVzz/h_MHz": {"HSE06": -2.62, "DD-PBE0": -2.6, "r²SCAN": -2.57, "PBEsol": -2.41}, "η_in_HSE06": 0.92}], "agreement_between_methods": {"about": "Each is against HSE06. The overlap is 1 − Σ|s − s′|/Σ(|s| + |s′|) over all atoms, and is 1 where their spins are the same. The counts and the mean are over the shells above that have a principal value of 5 MHz or more in HSE06, and the mean is of the changes' sizes, in the principal value whose axis lies nearest to that of HSE06's largest. DD-PBE0 has nearly HSE06's share of exact exchange in this host, so their agreement is little test.", "DD-PBE0": {"overlap_of_the_atoms'_spins": 1.0, "shells_with_the_same_sign_of_a": "8 of 8", "same_strongest_shell": true, "mean_change_in_the_largest_principal_value_percent": 1}, "r²SCAN": {"overlap_of_the_atoms'_spins": 0.99, "shells_with_the_same_sign_of_a": "8 of 8", "same_strongest_shell": true, "mean_change_in_the_largest_principal_value_percent": 10}, "PBEsol": {"overlap_of_the_atoms'_spins": 0.95, "shells_with_the_same_sign_of_a": "8 of 8", "same_strongest_shell": true, "mean_change_in_the_largest_principal_value_percent": 9}}, "host_crystal": {"space_group": "P2_1/c", "primitive_cell_Å": ["5.1136 0.0000 -0.0068", "0.0000 5.1816 0.0000", "-0.8647 0.0000 5.2237"], "supercell_matrix": [[-1, 2, -1], [1, 2, 1], [2, -1, -1]], "nearest_image_Å": 12.4}, "run_times": ["a rough start in PBEsol or PBEsol+U, an HSE06 relaxation, and the couplings in HSE06 and then in the three other methods, in VASP (143 atoms): 8,461 s on 16 vCPUs (AMD EPYC)."]}